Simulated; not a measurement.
{"formula": "Fr2RbAsCl6", "space_group": "Fm-3m", "property": "relaxed structure and formation energy", "method": {"name": "r²SCAN+rVV10", "program": "dft", "known_error": "On compounds with a large volume per atom in our tests, it missed measured formation enthalpies by 0.06 eV per atom and volumes by 1.7% on average."}, "notes": ["A learned potential took the relaxation's first steps, and DFT finished it. No distortion of lower symmetry was looked for, except any that an order of spins or orbitals brings, so the crystal may be unstable against one.", "The values with spin–orbit coupling rest on a further run, with no atom moved. All the others leave it out.", "The hull is built from a list of measured and predicted phases of these elements, in the same method. Most of those were relaxed by a learned potential and then loosely by DFT, which in a few left the potential's cell as it was.", "Our list of phases has no other structure of this formula, so none was compared.", "Nearly all the compounds of Fr from which the hull is built are copies of like elements' compounds, so a missing competing phase is likelier than usual.", "Francium has no stable isotope, so this crystal is radioactive.", "The gap of a halide in r²SCAN+rVV10 is typically 25 to 35% too narrow, by our tests."], "values": {"formation_energy_eV_per_atom": -1.749, "energy_above_hull_meV_per_atom": 39, "band_gap_eV": 3.66, "gap_is_direct": true, "least_direct_gap_eV": 3.66, "density_g_per_cm3": 4.02, "volume_Å3_per_atom": 33.85, "magnetic_order": "none", "formation_energy_with_spin_orbit_eV_per_atom": -1.748, "band_gap_with_spin_orbit_eV": 3.63, "least_direct_gap_with_spin_orbit_eV": 3.63, "dimensions_of_bonding": 3, "is_polar": false, "nearest_neighbours_Å": {"As–Cl": 2.49, "Rb–Cl": 3.04, "Fr–Cl": 3.92}, "neighbours": {"Fr": "12 Cl at 3.92 Å [FrCl₁₂ cuboctahedron]", "Rb": "6 Cl at 3.04 Å [RbCl₆ octahedron]", "As": "6 Cl at 2.49 Å [AsCl₆ octahedron]", "Cl": "1 As at 2.49 Å, 1 Rb at 3.04 Å and 4 Fr at 3.92 Å"}, "lowest_mixture_of_other_formulas": [{"formula": "Fr3As2Cl9", "space_group": "P-3m1", "share_of_atoms": 0.7, "formation_energy_eV_per_atom": -1.578, "structure_is_by_analogy": true}, {"formula": "RbCl", "space_group": "Pm-3m", "share_of_atoms": 0.2, "formation_energy_eV_per_atom": -2.282, "structure_is_from": "the Materials Project"}, {"formula": "FrCl", "space_group": "Pm-3m", "share_of_atoms": 0.1, "formation_energy_eV_per_atom": -2.266, "structure_is_by_analogy": true}], "energy_above_that_mixture_meV_per_atom": 39}, "structure": {"cell": {"a": 11.063}, "sites": [["Fr", "8c", 0.25, 0.25, 0.25], ["Rb", "4a", 0, 0, 0], ["As", "4b", 0.5, 0.5, 0.5], ["Cl", "24e", 0.2751, 0, 0]], "relaxed_in": "r²SCAN+rVV10", "before_relaxation": {"source": "a guess, made by putting other elements into another crystal's structure, with its cell estimated from like compounds, by learned potentials and a fit to DFT's volumes", "space_group": "Fm-3m", "cell": {"a": 11.234}, "sites": [["Fr", "8c", 0.25, 0.25, 0.25], ["Rb", "4a", 0, 0, 0], ["As", "4b", 0.5, 0.5, 0.5], ["Cl", "24e", 0.2758, 0, 0]]}}, "notes_on_the_results": {"notes": ["The formation energy is relative to bcc Fr (a calculated form, as the solid has never been made), bcc Rb, grey As and Cl₂ molecules.", "The RbCl in the mixture lies 5 meV per atom below its usual form, which is in space group Fm-3m (COD 9009736).", "The relaxed crystal is itself among the listed phases, one built by analogy with a form of Cs₂RbAsCl₆.", "No moments survive from a start with parallel spins.", "The band gap is direct, at L."]}, "run_times": {"relaxation_and_ground_state": ["The learned potential PET-MAD, first guess at the structure, which DFT may not use (10 atoms): 11 s on 4 vCPUs (Intel Xeon).", "r²SCAN+rVV10 single point, 3 runs (10 atoms): from 21 s (16 k-points) to 55 s (3×3×3 k-mesh, spin-polarised) on 4 vCPUs (Intel Xeon), summing to 1.7 min.", "r²SCAN+rVV10 relaxation (10 atoms, 3×3×3 k-mesh, 4 steps): 70 s on 4 vCPUs (Intel Xeon).", "r²SCAN+rVV10 single point with band energies, 2 runs (10 atoms, 3×3×3 k-mesh): 24 s (bands at 3 k-points) and 32 s (bands at 21 k-points) on 4 vCPUs (Intel Xeon).", "r²SCAN+rVV10+SOC single point with band energies (10 atoms, 16 k-points, bands at 7 k-points): 43 s on 16 vCPUs (Intel Xeon).", "Together these used 27 vCPU-minutes."]}}